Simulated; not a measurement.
{"formula": "AgBiCl4", "space_group": "C2/c", "property": "orbital make-up of the electronic states", "method": {"name": "r²SCAN+rVV10, with Löwdin's projections of the states", "program": "our DFT code", "known_error": "In our tests on 61 crystals, our DFT code and VASP agreed within 0.05 eV on a centre and 1 point on a share nine times in ten, but another choice of orbitals often changes a share by 10 to 60% of itself, and typically moves a centre by 0.1 eV, or by 0.3 for an early metal's d and 0.7 for a metal's p."}, "notes": ["Our DFT code projects the states on free atoms' orbitals, made orthogonal by Löwdin's method, and our own script averages over energy, so counts and shares are approximate.", "A shell's centre is the mean energy of the middle 80% of its filled states, over all its element's atoms, and its marks are the means around their 10% and 90% points. Its count includes its share of the bonds, so a formally empty shell has one too.", "Energies are from the valence-band top, and states are counted down to −12 eV, or −17 for Bi 6s, Bi 6p and Cl 3p. A shell may have gaps between its marks, so its centre is a mean and needn't be a level. Weight in a distant band can pull a mark far out, and the centre too.", "The shares of the highest filled and the lowest empty state are means over any states that are degenerate with them. Those within 0.3 eV can differ, since a flatter band nearby can outweigh that state.", "The rest of the states lies in shells that aren't named, such as most elements' outer s, or in no orbital, as between the atoms. Most metals' empty p shells aren't projected on, so their neighbours' counts and shares take in part of that weight.", "These states are calculated without spin–orbit coupling, which would split Bi 6p.", "The remaining notes are on the crystal's structure and ground state.", "r²SCAN+rVV10 puts Cu's and Ag's filled d levels too high, so such a compound's gap is typically 1 to 2 eV too narrow, and can close.", "With spin–orbit coupling a gap in r²SCAN+rVV10 is usually too narrow, so it needn't be nearer the real one than the gap without."], "values": {"filled_shells": {"Ag 4d": {"electrons_per_atom": 9.9, "centre_eV": -1.54, "lower_mark_eV": -3.2, "upper_mark_eV": -0.2}, "Bi 6s": {"electrons_per_atom": 2.0, "centre_eV": -9.52, "lower_mark_eV": -13.5, "upper_mark_eV": -2.2}, "Bi 6p": {"electrons_per_atom": 1.8, "centre_eV": null, "lower_mark_eV": null, "upper_mark_eV": -2.5}, "Cl 3p": {"electrons_per_atom": 5.5, "centre_eV": -2.54, "lower_mark_eV": -4.2, "upper_mark_eV": -0.8}}, "shares_within_0.3_eV_of_the_valence_band_top_percent": {"Ag 4d": 50, "Cl 3p": 46, "Bi 6s": 2, "Bi 6p": 1, "the rest": 1}, "shares_within_0.3_eV_of_the_conduction_band_bottom_percent": {"Bi 6p": 62, "Cl 3p": 22, "the rest": 16}, "shares_of_the_highest_filled_state_percent": {"Cl 3p": 50, "Ag 4d": 47, "Bi 6s": 2, "the rest": 1}, "shares_of_the_lowest_empty_state_percent": {"Bi 6p": 68, "Cl 3p": 21, "the rest": 11}}, "structure": {"cell": {"a": 7.559, "b": 16.102, "c": 6.72, "beta": 123.91}, "sites": [["Ag", "4e", 0, 0.0591, 0.25], ["Bi", "4e", 0, 0.8196, 0.25], ["Cl", "8f", 0.2398, 0.0666, 0.734], ["Cl", "8f", 0.2428, 0.1872, 0.2385]], "relaxed_in": "r²SCAN+rVV10", "starting_structure": "a calculated one from the Alexandria database"}, "ground_state": {"method": "r²SCAN+rVV10", "program": "our DFT code", "energy_above_hull_meV_per_atom": 32, "magnetic_order": "none"}, "notes_on_the_results": {"notes": ["Part of Bi 6p lies far down, among the s bands, which pull its lower mark down to −14.9 eV, and can pull its centre too, which comes out at −5.30 eV, so neither is given as a value."]}, "run_times": {"this_property": ["Our DFT code, r²SCAN+rVV10 single point with density of states (12 atoms, 5×5×5 k-mesh, 10×10×10 k-mesh for the density of states): 56 s on 16 vCPUs (Intel Xeon)."]}}